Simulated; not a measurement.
{"formula": "Ti5TaIn4", "space_group": "P4/mmm", "property": "electric field gradients and quadrupole couplings", "method": {"name": "r²SCAN", "program": "dft", "known_error": "In our tests on 74 crystals, none a known magnet or with a U, 83 quadrupole couplings lay typically 10% from the measured ones, but small ones can be far off, and in four salts with nearly degenerate d orbitals Fe's Mössbauer splittings were mostly 1.6 to 3 times too large."}, "notes": ["The gradients are for atoms at rest. Vzz is the tensor's principal value of largest size. A coupling is the size of eQVzz/h, for the isotope's tabulated quadrupole moment Q (Stone, IAEA, INDC(NDS)-0833, 2021). A site's number counts its element's sites in the structure's order.", "Spin–orbit coupling is left out, which can move the gradients at and beside Ta and In. In our tests it moved some heavy elements' by next to nothing, and Bi's in Bi₂Se₃ by over half.", "The gradients are those of the magnetic state, whose order, uneven filling of the orbitals or slight distortion can give a site a gradient or an asymmetry that the structure's symmetry forbids. Where it makes a site's atoms differ, the largest is given. An NQR line leaves out the hyperfine field of that order, which would split it.", "The remaining notes are on the crystal's structure and ground state.", "r²SCAN can give a metal moments that are too large, or that the real one lacks, and can choose the wrong order."], "caution": "Some of these results are doubtful; see the notes after them.", "structure": {"cell": {"a": 2.966, "c": 21.591}, "sites": [["Ti", "1a", 0, 0, 0], ["Ti", "2g", 0, 0, 0.2014], ["Ti", "2g", 0, 0, 0.4059], ["Ta", "1d", 0.5, 0.5, 0.5], ["In", "2h", 0.5, 0.5, 0.1005], ["In", "2h", 0.5, 0.5, 0.3019]], "relaxed_in": "r²SCAN", "starting_structure": "a calculated one from the Alexandria database"}, "values": {"sites": {"Ti1": {"Vzz_1e21_V_per_m2": -2.69, "asymmetry": 0.63, "isotope": "49Ti", "quadrupole_coupling_size_MHz": 16.1, "highest_NQR_line_MHz": 3.3}, "Ti2": {"Vzz_1e21_V_per_m2": -2.94, "asymmetry": 0.36, "isotope": "49Ti", "quadrupole_coupling_size_MHz": 17.6, "highest_NQR_line_MHz": 3.72}, "Ti3": {"Vzz_1e21_V_per_m2": 0.9, "asymmetry": 0.17, "isotope": "49Ti", "quadrupole_coupling_size_MHz": 5.38, "highest_NQR_line_MHz": 1.15}, "Ta": {"Vzz_1e21_V_per_m2": -6.5, "asymmetry": 0.07, "isotope": "181Ta", "quadrupole_coupling_size_MHz": 498, "highest_NQR_line_MHz": 107}, "In1": {"Vzz_1e21_V_per_m2": -13.2, "asymmetry": 0.11, "Vzz_axis": "along c", "isotope": "115In", "quadrupole_coupling_size_MHz": 245, "highest_NQR_line_MHz": 40.9}, "In2": {"Vzz_1e21_V_per_m2": -11.0, "asymmetry": 0.12, "Vzz_axis": "along c", "isotope": "115In", "quadrupole_coupling_size_MHz": 206, "highest_NQR_line_MHz": 34.3}}}, "ground_state": {"method": "r²SCAN", "program": "dft", "energy_above_hull_meV_per_atom": 43, "magnetic_order": "antiferromagnetic"}, "notes_on_the_results": {"notes": ["By Löwdin's projections, In1's p orbital along the axis of Vzz holds 1.04 electrons, and the two across it 0.76 each on average; In2's p orbital along the axis of Vzz holds 1.04 electrons, and the two across it 0.77 each on average. These counts move charge from anions to cations, so they compare only between sites with like neighbours, and to about 0.03 electron. In our tests such counts followed large changes of a gradient, but not always those of about 10%.", "At Ti1, Ti2, Ti3 and Ta, a coarser mesh of k-points may change the gradient by up to a quarter, or by 0.04 × 10²¹ V/m² where it is small.", "The remaining notes are on the crystal's structure and ground state.", "In its magnetic order, a distortion strains the crystal by up to 0.3%, which is averaged out in the structure that is given."]}, "run_times": {"this_property": ["r²SCAN single point with electric field gradients, 2 runs (20 atoms, spin-polarised): 2.7 min (252 k-points) and 4.8 min (480 k-points) on 16 vCPUs (AMD EPYC).", "r²SCAN single point (20 atoms, 288 k-points, spin-polarised): 4.9 min on 16 vCPUs (AMD EPYC).", "Together these used 3.3 vCPU-hours."]}}